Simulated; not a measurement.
{"formula": "InAl3P4", "space_group": "P-43m", "property": "electronic permittivity and Born charges", "method": {"name": "HSE06 perturbation theory, with the ions held, on the structure from r²SCAN", "program": "dft", "known_error": "In our tests of HSE06 on 19 crystals without moments, the electronic permittivity was typically 2% from the measured one, and at worst 35% too low."}, "notes": ["The indices and the reflectance, at normal incidence, hold well below the gap and above the vibrations, and the polarisability is by Clausius and Mossotti's relation.", "Tensors have x along a and y in the plane of a and b, and a Born tensor is that of the atom at its site's listed position, with a row for each direction of the field.", "The structure's stability wasn't tested in HSE06.", "The remaining notes are on the crystal's structure and ground state.", "The gap in r²SCAN is typically 20 to 30% too narrow, by our tests."], "structure": {"cell": {"a": 5.58}, "sites": [["In", "1a", 0, 0, 0], ["Al", "3c", 0, 0.5, 0.5], ["P", "4e", 0.261, 0.261, 0.261]], "relaxed_in": "r²SCAN", "starting_structure": "an ordered model of a disordered alloy, made by putting other elements into a structure from the Materials Project or the Crystallography Open Database and relaxing it with the learned potential PET-OMat"}, "values": {"electronic_permittivity": 7.67, "refractive_index": 2.77, "principal_refractive_indices": [2.769, 2.769, 2.769], "birefringence": 0.0, "reflectance_below_the_gap": 0.22, "electronic_polarisability_Å3_per_formula_unit": 28.6, "electronic_permittivity_tensor": [[7.67, 0, 0], [0, 7.67, 0], [0, 0, 7.67]], "born_charges_e": [{"site": "In", "mean": 2.38}, {"site": "Al", "mean": 2.3, "tensor": [[2.37, 0, 0], [0, 2.26, 0], [0, 0, 2.26]]}, {"site": "P", "mean": -2.32, "tensor": [[-2.32, 0.03, 0.03], [0.03, -2.32, 0.03], [0.03, 0.03, -2.32]]}]}, "ground_state": {"method": "r²SCAN", "program": "dft", "energy_above_hull_meV_per_atom": 12, "magnetic_order": "none"}, "run_times": {"this_property": ["HSE06 single point (8 atoms, 32 k-points): 10 s on 16 vCPUs (AMD EPYC).", "HSE06 DFPT permittivity and Born charges with their ground state (8 atoms, 32 k-points, 144-point k-mesh for the field's response in a reduced basis, 3×3×3 k-mesh for the exact exchange in that response): 5.0 min on 16 vCPUs (AMD EPYC).", "Together these used 83 vCPU-minutes."]}}